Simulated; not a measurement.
{"formula": "Pd6GeBi", "space_group": "P4/mmm", "property": "electric field gradients and quadrupole couplings", "method": {"name": "r²SCAN", "program": "our DFT code", "known_error": "In our tests on 74 crystals, 83 quadrupole couplings of various elements lay typically 10% from the measured ones, and within 25% four times in five, though small ones can be far off."}, "notes": ["The gradients are for atoms at rest. Vzz is the tensor's principal value of largest size. A coupling is the size of eQVzz/h, for the isotope's tabulated quadrupole moment Q (Stone, IAEA, INDC(NDS)-0833, 2021, and for Bi arXiv:2503.19488). A site's number counts its element's sites in the structure's order. The gradients are calculated with harder PAW data than usual, which can change the gradients at elements other than Bi by about a tenth.", "Spin–orbit coupling is left out, which can move the gradients at and beside Bi. In our tests it moved some heavy elements' by next to nothing, and Bi's in Bi₂Se₃ by over half."], "caution": "Some of these results are doubtful; see the notes after them.", "structure": {"cell": {"a": 4.029, "c": 7.905}, "sites": [["Pd", "1a", 0, 0, 0], ["Pd", "1b", 0, 0, 0.5], ["Pd", "4i", 0, 0.5, 0.2319], ["Ge", "1c", 0.5, 0.5, 0], ["Bi", "1d", 0.5, 0.5, 0.5]], "relaxed_in": "r²SCAN", "starting_structure": "a calculated one from the Alexandria database"}, "values": {"sites": {"Pd1": {"Vzz_1e21_V_per_m2": -7.4, "asymmetry": 0.0, "isotope": "105Pd", "quadrupole_coupling_size_MHz": 118, "highest_NQR_line_MHz": 35.4}, "Pd2": {"Vzz_1e21_V_per_m2": -7.94, "asymmetry": 0.0, "isotope": "105Pd", "quadrupole_coupling_size_MHz": 127, "highest_NQR_line_MHz": 38.0}, "Pd3": {"Vzz_1e21_V_per_m2": -8.08, "asymmetry": 0.01, "isotope": "105Pd", "quadrupole_coupling_size_MHz": 129, "highest_NQR_line_MHz": 38.7}, "Ge": {"Vzz_1e21_V_per_m2": -2.07, "asymmetry": 0.0, "isotope": "73Ge", "quadrupole_coupling_size_MHz": 9.8, "highest_NQR_line_MHz": 1.63}, "Bi": {"Vzz_1e21_V_per_m2": 13.6, "asymmetry": 0.0, "Vzz_axis": "along c", "isotope": "209Bi", "quadrupole_coupling_size_MHz": 139, "highest_NQR_line_MHz": 23.1}}}, "ground_state": {"method": "r²SCAN", "program": "our DFT code", "energy_above_hull_meV_per_atom": 61, "magnetic_order": "none"}, "notes_on_the_results": {"notes": ["By Löwdin's projections, Bi's p orbital along the axis of Vzz holds 0.96 electrons, and the two across it 1.02 each on average. These counts move charge from anions to cations, so they compare only between sites with like neighbours, and to about 0.03 electron. In our tests an imbalance of under 0.2 electron followed the gradient poorly.", "The gradient at Pd1, Pd2 and Pd3 is what is left of large parts that cancel. In our repeats of gradients over 0.3 × 10²¹ V/m² that passed our other checks, our DFT code's and VASP's sizes differed by over a quarter at 3 of 36 sites of Pd and 12 of 55 of Pt.", "At Pd1, Pd2, Pd3 and Ge, a coarser mesh of k-points may change the gradient by up to a quarter, or by 0.04 × 10²¹ V/m² where it is small."]}, "run_times": {"this_property": ["Our DFT code, r²SCAN single point with electric field gradients (8 atoms, 3,072 k-points, 800 eV cutoff): 33 s on 16 vCPUs (AMD EPYC).", "Our DFT code, r²SCAN single point with electric field gradients (8 atoms, 1,440 k-points, 800 eV cutoff): 66 s on 4 vCPUs (AMD EPYC).", "Our DFT code, r²SCAN single point (8 atoms, 648 k-points): 23 s on 4 vCPUs (AMD EPYC).", "Together these used 15 vCPU-minutes."]}}